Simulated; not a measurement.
{"formula": "La2Pd4GeAs3", "space_group": "P-4m2", "property": "optical response and colour of a metal", "method": {"name": "r²SCAN", "program": "dft", "known_error": "In our tests on 21 metals, its reflectance near 633 nm missed the measured one by 4 percentage points in the median, but by 19 to 28 in copper, TiN and AuAl₂, and in an earlier test by 38 in VN."}, "notes": ["The spectrum is that of independent particles, without local fields or spin–orbit coupling. The free electrons' damping isn't calculated, but taken as 0.1 eV. The transitions between bands are smeared by 0.1 eV, and their lifetimes, which would smooth peaks and dips, are left out.", "A reflectance is a flat surface's at normal incidence, and the colour is that of its mirror reflection in daylight. They and ε are means over polarisations. The film is free-standing and has that mean ε, and the sunlight is AM1.5G. The sphere is far smaller than the wavelength, and a value for a range is a mean over photon energy.", "r²SCAN misplaces the f levels of La, so the transitions from or to them are unreliable.", "The lowest plasmon is taken as the first energy at which ε₁ rises through zero with an ε₂ under 2, or under 5 if that zero is sharp. The strongest peak of energy loss can lie far higher. Over 8 eV ε₁ often grazes zero, so the plasmon can be many eV wide, and another zero could have counted. Its energy hasn't been tested against measurement."], "structure": {"cell": {"a": 4.392, "c": 10.156}, "sites": [["La", "2g", 0, 0.5, 0.2482], ["Pd", "1a", 0, 0, 0], ["Pd", "1b", 0.5, 0.5, 0], ["Pd", "2g", 0, 0.5, 0.6227], ["Ge", "1c", 0.5, 0.5, 0.5], ["As", "1d", 0, 0, 0.5], ["As", "2g", 0, 0.5, 0.8664]], "relaxed_in": "r²SCAN", "starting_structure": "a calculated one from the Alexandria database"}, "values": {"unscreened_plasma_energy_of_free_electrons_eV": 3.7, "least_unscreened_plasma_energy_over_polarisations_eV": 2.64, "polarisation_of_plasmon_and_onset": "across c", "lowest_plasmon_eV": 13.07, "interband_onset_eV": null, "reflectance_percent": {"450 nm": 43, "550 nm": 47, "633 nm": 44, "650 nm": 44}, "permittivity_at_633_nm": {"ε1": 2.8, "ε2": 14}, "interband_ε2": {"0.5 eV": 54, "0.75 eV": 40, "1 eV": 30, "1.25 eV": 18, "1.5 eV": 14, "2 eV": 14, "3 eV": 11, "5 eV": 7.5}, "colour_CIELAB": {"L*": 74, "a*": -2, "b*": 3, "C*": 4}, "sunlight_absorbed_by_an_opaque_piece_percent": 46, "daylight_through_a_10_nm_film_percent": 31, "width_of_hyperbolic_range_eV": 0.0, "absorption_of_a_small_sphere_in_water_um2_per_um3": {"400 to 700 nm": 18, "700 to 1350 nm": 8.1}, "mean_interband_ε2_from_800_to_2500_nm": 30}, "ground_state": {"method": "r²SCAN", "program": "dft", "energy_above_hull_meV_per_atom": 39, "magnetic_order": "none"}, "notes_on_the_results": {"notes": ["The free electrons' plasma energy is 3.70 eV (4.1 across c and 2.6 along c). The plasmon is given for light polarised across c, where the crystal conducts best. That polarisation's ε₁ first rises through zero at 1.67 eV, but with an ε₂ of 13 that is too damped to count as a plasmon. The lowest zero that is sharp, or has little loss, is the plasmon at 13.07 eV.", "Up to 8 eV, the mean ε₂ of the transitions between bands has a local peak of 7.9 at 7.4 eV. For light polarised across c, the ε₂ of the transitions between bands is already over 1 at 0.3 eV, the lowest energy that is looked at, so no onset is given. A clear window, in which it stays under 1 just above the plasmon, is looked for only where the plasmon lies under 5 eV.", "At 633 nm, depending on the polarisation, it reflects 46% across c and 40% along c, a contrast of 6 points.", "The absorption of a small sphere of it in water has no strong, clear peak between 0.5 and 5 eV, but rises to 53 μm² per μm³ by 5 eV. The sphere's plasmon needs ε₁ near −3.5 and a small ε₂.", "From 5.46 eV to 6.03 eV, ε₁ is negative for one polarisation and positive for another, and that is the widest of several such stretches. But to count as hyperbolic it has to be larger in size than ε₂ in both, and no such range is 0.05 eV wide. Within that stretch it comes nearest at 5.70 eV, where ε is 1.0 + 7.7i across c and −1.0 + 7.7i along c."]}, "run_times": {"this_property": ["r²SCAN single point with independent-particle optics (10 atoms, 294 k-points, 147-point k-mesh for the optics, 179 bands, k·p interpolation between the k-points): 1.9 min on 4 vCPUs (AMD EPYC)."]}}